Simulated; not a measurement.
{"formula": "TiVO4", "space_group": "Pmn2_1", "property": "electric field gradients and quadrupole couplings", "method": {"name": "r²SCAN+U (U = 1.4 eV on Ti and 1 eV on V)", "program": "dft", "known_error": "In our tests on 74 crystals, none a known magnet or with a U, 83 quadrupole couplings lay typically 10% from the measured ones, but small ones can be far off, and in four salts with nearly degenerate d orbitals Fe's Mössbauer splittings were mostly 1.6 to 3 times too large."}, "notes": ["The gradients are for atoms at rest. Vzz is the tensor's principal value of largest size. A coupling is the size of eQVzz/h, for the isotope's tabulated quadrupole moment Q (Stone, IAEA, INDC(NDS)-0833, 2021). A site's number counts its element's sites in the structure's order.", "The gradients are those of the magnetic state, whose order, uneven filling of the orbitals or slight distortion can give a site a gradient or an asymmetry that the structure's symmetry forbids. Where it makes a site's atoms differ, the largest is given. An NQR line leaves out the hyperfine field of that order, which would split it.", "The remaining notes are on the crystal's structure and ground state.", "r²SCAN+U can choose the wrong magnetic order, or give one to a crystal that really has none.", "A U can give moments to a compound with one d electron that really has none, as it does the metal SrVO₃, and VO₂, whose ions really pair."], "caution": "The crystal's structure or ground state is in some doubt; see the notes after the results.", "structure": {"cell": {"a": 3.829, "b": 3.695, "c": 9.579}, "sites": [["Ti", "2a", 0, 0.2391, 0], ["V", "2a", 0, 0.7019, 0.263], ["O", "2a", 0, 0.2452, 0.2231], ["O", "2a", 0, 0.2488, 0.8012], ["O", "2a", 0, 0.7435, 0.0525], ["O", "2a", 0, 0.7502, 0.4612]], "relaxed_in": "r²SCAN+U (U = 1.4 eV on Ti and 1 eV on V)", "starting_structure": "a calculated one from the Alexandria database"}, "values": {"sites": {"Ti": {"Vzz_1e21_V_per_m2": -3.26, "asymmetry": 0.76, "isotope": "49Ti", "quadrupole_coupling_size_MHz": 19.5, "highest_NQR_line_MHz": 3.91}, "V": {"Vzz_1e21_V_per_m2": 6.27, "asymmetry": 0.14, "Vzz_axis": "towards a neighbouring O", "isotope": "51V", "quadrupole_coupling_size_MHz": 7.88, "highest_NQR_line_MHz": 1.69}, "O1": {"Vzz_1e21_V_per_m2": 2.44, "asymmetry": 0.26, "isotope": "17O", "quadrupole_coupling_size_MHz": 1.51, "highest_NQR_line_MHz": 0.448}, "O2": {"Vzz_1e21_V_per_m2": 3.72, "asymmetry": 0.45, "isotope": "17O", "quadrupole_coupling_size_MHz": 2.3, "highest_NQR_line_MHz": 0.667}, "O3": {"Vzz_1e21_V_per_m2": -3.25, "asymmetry": 0.5, "isotope": "17O", "quadrupole_coupling_size_MHz": 2.01, "highest_NQR_line_MHz": 0.578}, "O4": {"Vzz_1e21_V_per_m2": -2.25, "asymmetry": 0.19, "isotope": "17O", "quadrupole_coupling_size_MHz": 1.39, "highest_NQR_line_MHz": 0.414}}}, "ground_state": {"method": "r²SCAN+U", "program": "dft", "energy_above_hull_meV_per_atom": 25, "magnetic_order": "ferromagnetic", "kind_of_order_is_decided_in_this_method": false}, "notes_on_the_results": {"notes": ["Among the atoms of V, Vzz lies along 2 different directions.", "By Löwdin's projections, V's d orbitals hold 3.15 electrons, and dxy + dx²−y² − (dxz + dyz)/2 − dz² is +0.53, with z along the axis of Vzz. These counts move charge from anions to cations, so they compare only between sites with like neighbours, and to about 0.03 electron. A positive imbalance makes Vzz more positive, but uneven p orbitals, which aren't counted, often outweigh it.", "The remaining notes are on the crystal's structure and ground state.", "Another structure of this formula, one from Alexandria in space group C2/m, lies 23 meV per atom below the crystal.", "The magnetic order is undecided, since the lowest states are too close to rank with confidence.", "The gap depends on the order: in r²SCAN+U and on the same k-points, another state, with opposed spins and no net moment, has a gap that is 0.06 eV wider.", "The electrons with a U may settle in several states, and this is the lowest that a search found in this cell."]}, "run_times": {"this_property": ["r²SCAN+U single point with electric field gradients (12 atoms, 288 k-points, spin-polarised): 78 s on 4 vCPUs (AMD EPYC).", "r²SCAN+U single point (12 atoms, 288 k-points, spin-polarised): 94 s on 4 vCPUs (AMD EPYC).", "Together these used 11 vCPU-minutes."]}}